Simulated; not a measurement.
{"formula": "SnO", "space_group": "P4/nmm", "property": "a dopant's or impurity's charge states, levels and formation energy", "of": {"defect": "Si on O's site"}, "series": ["Guests on O's site in SnO (P4/nmm)", "Si on O's site in different crystals"], "results": {"r²SCAN+rVV10": {"method": {"name": "r²SCAN+rVV10 supercell at one k-point, searched from several starting structures in PBEsol, corrected for its size, and set against HSE06's band edges, with the energies of the states that are stable or nearly so from a larger supercell of 100 atoms at four k-points", "program": "VASP 6.6.1 for the supercells and the alignment of the band edges, and our DFT code for the host's permittivities, gap in HSE06 and competing phases, with our own scripts for the search, the relaxations and the size correction", "known_error": "As it's run here, against 16 measured levels of s and p elements on a site (12 in Si or Ge), this method was 0.09 eV off on average, or 7% of the gap (34% at worst), where guessing mid-gap is 31% off. That passed our mark. It gave no value for 2 more. For impurities of all sorts it missed our pass mark in Ge, since it lacked over a fifth of the levels and it often mistook the change from one guest to another: 29 levels were 24% of the gap off on average, and mostly too high. The tests of the method as it's run here weren't blind: the calculation, and our rules for which values count, were refined after results on those cases had been seen, though nothing was fitted to them. Formation energies were checked only for 8 interstitial 3d metals in Si, and were 0.43 eV (16%) from measured ones on average, and mostly too low.", "formation_energies": "They are VASP's, all lowered by 0.07 eV, which is our DFT code's difference from it on single points at a charge of 0, each with its own elements. That is because VASP's PAW files here are lighter."}, "values": {"host_band_gap_in_HSE06_eV": 0.27, "stable_charges": [0], "further_charges_may_be_stable": true, "transition_levels": [], "formation_energy_with_fermi_level_at_valence_band_top_eV": {"0": 7.17, "-1": 7.89, "-2": 7.93}, "formation_energy_with_fermi_level_in_mid_gap_eV": 7.17, "growth_for_these_energies": {"favours_the_defect": "most", "chemical_potentials_from_elements_at_0_K_eV": {"Si": -3.29, "O": -2.93}, "in_equilibrium_with": ["the phases into which the crystal would decompose, in its place", "elemental Sn", "solid SnO₂ from the Materials Project", "solid SiO₂ from the Materials Project"]}}, "bader_charges": {"method": "Bader's partition of r²SCAN+rVV10's density in our DFT code, on VASP's structures and spins, in units of e. They are usually much smaller than formal charges.", "by_the_cell's_charge": {"0": {"guest": 0.28, "atom_that_it_replaces": -1.33, "nearest_neighbours": [{"element": "O", "count": 1, "mean_charge": -1.49, "in_the_perfect_crystal": -1.33}]}}}, "second_code": {"method": "Our DFT code repeated the stable states in r²SCAN+rVV10 as single points on VASP's structures and spins, with its own PAW files and its own energies of the elements. It then searched each for a lower electronic state, with the spin free and the atoms held. The structures, the band edges, any change in a larger supercell and any hydrogen-like estimate are taken from the first calculation, so those aren't checked.", "formation_energy_from_the_elements_in_mid_gap": {"VASP_eV": 6.88, "dft_eV": 6.81, "difference_as_percent": -1.0}, "search_by_charge": {"0": "It found no state more than 0.05 eV lower."}}}, "HSE06": {"method": {"name": "HSE06 supercell at one k-point, with the atoms relaxed from where r²SCAN+rVV10 left them after a search in PBEsol, and corrected for its size, with r²SCAN+rVV10's changes of energy in a larger supercell of 100 atoms at four k-points", "program": "Our DFT code, after the semilocal runs in VASP 6.6.1, with our own scripts for the search, the relaxations and the size correction", "known_error": "As it's run here, against 18 measured levels of s and p elements on a site (13 in Si or Ge), this method was 0.08 eV off on average, or 9% of the gap (36% at worst), and mostly too high, where guessing mid-gap is 32% off. That passed our mark. For impurities of all sorts it missed our pass mark in Ge, since it lacked over a fifth of the levels and it often mistook the change from one guest to another: 30 levels were 24% of the gap off on average, and mostly too high. The tests of the method as it's run here weren't blind: the calculation, and our rules for which values count, were refined after results on those cases had been seen, though nothing was fitted to them."}, "values": {"host_band_gap_eV": 0.33, "stable_charges": [0, -2], "further_charges_may_be_stable": true, "transition_levels": [{"charges": "0/-2", "above_valence_band_eV": 0.32, "below_conduction_band_eV": 0.01}]}}, "DD-RSH-CAM": {"method": {"name": "DD-RSH-CAM supercell at one k-point, with the atoms relaxed from where r²SCAN+rVV10 left them after a search in PBEsol, and corrected for its size, with r²SCAN+rVV10's changes of energy in a larger supercell of 100 atoms at four k-points", "program": "Our DFT code, after the semilocal runs in VASP 6.6.1, with our own scripts for the search, the relaxations and the size correction", "known_error": "As it's run here, against 16 measured levels of s and p elements on a site (13 in Si or Ge), this method was 0.10 eV off on average, or 10% of the gap (42% at worst), and mostly too high, where guessing mid-gap is 31% off. That passed our mark. It gave no value for 2 more. For impurities of all sorts it missed our pass mark in Ge, since it lacked over a fifth of the levels and it often mistook the change from one guest to another: 30 levels were 23% of the gap off on average, and mostly too high. The tests of the method as it's run here weren't blind: the calculation, and our rules for which values count, were refined after results on those cases had been seen, though nothing was fitted to them."}, "values": {"host_band_gap_eV": 0.56, "stable_charges": [0, -2], "further_charges_may_be_stable": true, "transition_levels": [{"charges": "0/-2", "above_valence_band_eV": 0.36, "below_conduction_band_eV": 0.2}]}}}, "agreement": "The functionals r²SCAN+rVV10, HSE06 and DD-RSH-CAM disagree on whether this defect can turn negative (an acceptor level): in r²SCAN+rVV10 it is stable at a charge of 0; in HSE06 and DD-RSH-CAM at 0 and −2. A level counts here however deep it is, and needn't dope the crystal. Further charges may be stable in each. The one level that can be compared is (0/−2): HSE06 and DD-RSH-CAM put it 97% and 64% of the way up their gaps, and differ by 33% of the gap. These results aren't independent: the hybrids start from r²SCAN+rVV10's structures and spins, or from each other's, and try no other charge, and r²SCAN+rVV10 takes HSE06's band edges.", "formation_energy_from_the_elements_in_mid_gap": {"about": "The guest comes from its element at 0 K, and any atom that it replaces returns to its own, so no compound limits their chemical potentials. The Fermi level is in the middle of HSE06's gap, and each method has its own lowest charge there. The elements have r²SCAN's structures and magnetic orders in each method, but for weak moments and moves worth under 0.05 eV, and any change that r²SCAN found in a larger supercell is added in each. Unless it's noted otherwise, the r²SCAN and rev-vdW-DF2 values are VASP's, shifted by our DFT code's difference from it on single points in r²SCAN. The HSE06 value comes from the same code and supercells as its levels, with no dispersion forces. The rev-vdW-DF2 value comes from single points in VASP on r²SCAN's structures and spins, at each charge within 0.5 eV of the lowest in r²SCAN. HSE06's and rev-vdW-DF2's formation energies haven't been checked against measurements.", "r²SCAN+rVV10": {"program": "VASP, shifted towards our DFT code", "charge": 0, "energy_eV": 6.81}, "HSE06": {"program": "our DFT code", "charge": 0, "energy_eV": 6.54, "by_charge_with_fermi_level_at_valence_band_top_eV": {"0": 6.54, "−2": 7.19}}, "rev-vdW-DF2": {"program": "VASP, shifted towards our DFT code", "charge": 0, "energy_eV": 6.54}, "agreement": {"on_the_sign": "they agree", "spread_eV": 0.27, "spread_as_percent_of_the_mean_size": 4}}, "explaining_quantities": {"about": "These are for the first supercell, and the charges that came out stable, except those whose energy is only an estimate. Each functional relaxes from the last one's structure, and stops once it's predicted to gain under 8 meV more (16 in r²SCAN, after its first step), so distances may be a few hundredths of an Å off its own minimum, or still the last one's. One k-point can split bonds that should be equal, by as much as 6% for a soft centre in a narrow gap, and so a splitting of that size doesn't show a real distortion. A guest's move off its site may be false too. Orbitals are Kohn–Sham ones at the supercell's one k-point, which misses the band edges, and count from that functional's own valence-band top with no correction for the cell's charge, so they aren't transition levels. The nearest atoms needn't all be bonded.", "host_band_edges_on_r²SCAN+rVV10's_structure_with_the_mean_potentials_aligned": {"r²SCAN+rVV10": {"valence_band_top_eV": 0.0, "conduction_band_bottom_eV": 0.03}, "HSE06": {"valence_band_top_eV": -0.16, "conduction_band_bottom_eV": 0.11}}, "host_static_permittivity_in_r²SCAN_principal_values": [12.6, 22.2, 22.2], "r²SCAN+rVV10": {"moments_and_shares": "within VASP's atomic spheres", "nearest_atoms_of_the_replaced_atom_Å": {"Sn": [2.22, 2.22, 2.22, 2.22], "O": [2.68, 2.68, 2.68, 2.68]}, "by_charge": {"0": {"nearest_atoms_Å": {"O": [1.77, 3.02, 3.16, 3.21], "Sn": [2.48, 2.52, 2.69, 2.75]}, "guest_off_its_site_Å": 0.8, "largest_move_of_a_host_atom_Å": 0.73, "the_cell's_moment_μB": 0, "highest_filled_orbital": {"eV": 0.1, "percent_on_the_guest": 9}, "lowest_empty_orbital": {"eV": 0.81, "percent_on_the_guest": 2}}}}, "HSE06": {"moments_and_shares": "Hirshfeld's and Voronoi's, in our DFT code", "nearest_atoms_of_the_replaced_atom_Å": {"Sn": [2.21, 2.21, 2.21, 2.21], "O": [2.68, 2.68, 2.68, 2.68]}, "by_charge": {"0": {"nearest_atoms_Å": {"O": [1.76, 3.0, 3.18, 3.21], "Sn": [2.49, 2.54, 2.71, 2.76]}, "guest_off_its_site_Å": 0.81, "largest_move_of_a_host_atom_Å": 0.76, "the_cell's_moment_μB": 0, "highest_filled_orbital": {"eV": 0.08, "percent_on_the_guest": 15}, "lowest_empty_orbital": {"eV": 1.16, "percent_on_the_guest": 7}}, "-2": {"nearest_atoms_Å": {"Sn": [2.55, 2.55, 2.56, 2.57], "O": [3.08, 3.09, 3.11, 3.21]}, "guest_off_its_site_Å": 0.08, "largest_move_of_a_host_atom_Å": 0.81, "the_cell's_moment_μB": 0, "highest_filled_orbital": {"eV": -0.12, "percent_on_the_guest": 10}, "lowest_empty_orbital": {"eV": 1.28, "percent_on_the_guest": 3}}}}, "DD-RSH-CAM": {"moments_and_shares": "Hirshfeld's and Voronoi's, in our DFT code", "nearest_atoms_of_the_replaced_atom_Å": {"Sn": [2.2, 2.2, 2.2, 2.2], "O": [2.68, 2.68, 2.68, 2.68]}, "by_charge": {"0": {"nearest_atoms_Å": {"O": [1.74, 3.04, 3.21, 3.28], "Sn": [2.51, 2.53, 2.73, 2.78]}, "guest_off_its_site_Å": 0.85, "largest_move_of_a_host_atom_Å": 0.79, "the_cell's_moment_μB": 0, "highest_filled_orbital": {"eV": 0.15, "percent_on_the_guest": 16}, "lowest_empty_orbital": {"eV": 1.41, "percent_on_the_guest": 7}}, "-2": {"nearest_atoms_Å": {"Sn": [2.55, 2.57, 2.57, 2.57], "O": [3.1, 3.1, 3.15, 3.2]}, "guest_off_its_site_Å": 0.06, "largest_move_of_a_host_atom_Å": 0.77, "the_cell's_moment_μB": 0, "highest_filled_orbital": {"eV": -0.07, "percent_on_the_guest": 10}, "lowest_empty_orbital": {"eV": 1.5, "percent_on_the_guest": 3}}}}}, "structure": {"host": {"relaxed_in": "r²SCAN+rVV10", "relaxed_by": "our DFT code", "origin_choice": 2, "cell": {"a": 3.795, "c": 4.767}, "sites": [["Sn", "2c", 0.25, 0.25, 0.2403], ["O", "2a", 0.75, 0.25, 0]], "starting_structure": "a measured one from the Crystallography Open Database"}, "defect_in_r²SCAN+rVV10": {"supercell_vectors_Å": [[7.589, -3.795, 4.767], [3.795, 7.589, -4.767], [-3.795, 7.589, 4.767]], "the_16_nearest_atoms_from_the_guest_by_charge_Å": {"0": [["O", 1.29, 1.19, 0.17], ["Sn", -0.99, 1.63, -1.59], ["Sn", 1.73, -1.0, 1.52], ["Sn", -2.33, -0.45, 1.28], ["Sn", -0.32, -2.51, -1.06], ["O", -2.63, 1.48, -0.18], ["O", 1.56, -2.74, 0.21], ["O", -2.2, -2.34, 0.09], ["O", -0.57, 3.25, -0.12], ["O", 3.28, -0.64, 0.04], ["Sn", 3.13, 1.25, -1.14], ["Sn", 1.23, 3.17, 1.14], ["Sn", 1.35, -0.59, -3.59], ["Sn", -0.43, 1.28, 3.65], ["Sn", -2.49, 3.23, 1.12], ["Sn", -2.36, -0.56, -3.58]]}}}, "notes": {"on all the methods": ["Charges from 0 to −2 were calculated, in a supercell of 48 atoms whose images lie 9.7 Å apart. There, at one mean-value k-point, away from Γ, VASP relaxed 53 defect structures with PBEsol, and then, with r²SCAN+rVV10, the best at each charge that the defect held. A relaxation stops, often at its first step in the second functional, once it is predicted to gain under 4 meV more in the first or 8 meV in the second (16 after its first step), and that gain is counted. One that runs out of steps may have up to 50 meV left. The size correction (after Kumagai and Oba) uses a static permittivity of 13 to 22 by axis. That permittivity may not be converged. Of the structures in PBEsol, 36 began from random distortions, at charges of 0, −1 and −2, and one of these came to no usable end. Where PBEsol left other forms near the best there, the lowest few were relaxed in r²SCAN+rVV10 too. Last, three in PBEsol began from the best structure of a nearby charge. That stage, with its finds carried to nearby charges, lowered the first supercell's own state by 0.34 eV at −2. Since the first supercell's size can decide between close structures, one more of them, at a charge of 0, was relaxed in r²SCAN+rVV10 in a larger one too. For the charge 0 such a structure lies 0.11 eV (39% of HSE06's gap) below the earlier choice there, and 0.03 eV above it in the first supercell. It takes that one's place in both cells. A structure that was replaced didn't go on to the hybrids, in which it could be the lower.", "Only the nearest neighbours are listed, so longer bonds may be left out.", "Every value leaves out spin–orbit coupling.", "The host was relaxed with its symmetry kept. On a coarser k-mesh that both codes took, VASP's gap with the supercell's PAW files differs from our DFT code's in HSE06 by +0.017 eV (+6.2%), and in DD-RSH-CAM by +0.030 eV (+8.4%).", "DD-RSH-CAM's share of exact exchange comes from the electronic permittivity in r²SCAN, and wasn't made self-consistent. Fitted to the screening in the random-phase approximation on r²SCAN's bands, its inverse range is 1.30 Å⁻¹.", "The search can still miss a lower structure. In 91 settled defects of a random sample, twelve further random starting structures at each charge that they held lowered the least energy at some Fermi level by over 0.1 eV in 11, in r²SCAN's first supercell. The median of those falls was 0.4 eV (17% of the gap), and the largest 1.9 eV. Counting unstable charges too, 27 of 424 states fell by over 0.1 eV. This record's values include no such further random structures.", "At a charge of −2, the stage with random starts replaced the search's earlier state, for a gain of under 0.5 eV. That earlier state didn't go on to any larger supercell or hybrid, where it could be the lower. ", "To scale any error here, 0.1 eV is 37% of this crystal's gap in HSE06. The tests and other runs of ours that the methods' notes cite mostly used earlier builds of the programs."], "on r²SCAN+rVV10": ["Aligned by the mean electrostatic potential, HSE06's valence-band top lies 0.16 eV below r²SCAN+rVV10's, and its conduction-band bottom 0.08 eV above r²SCAN+rVV10's, whose gap is 0.03 eV with the supercell's settings. Since its bands meet or nearly do, r²SCAN+rVV10's edges needn't be the same states as HSE06's, so whatever rests on them is rough. Unless it is said below, a deep level stays put while those edges move, so its depth changes by that edge's shift.", "With r²SCAN+rVV10, VASP also relaxed the states that are stable or nearly so in a larger supercell, of 100 atoms whose images lie 12.3 Å apart, and corrected them likewise. That changed their energies by −0.04 eV at 0 and +0.07 eV at −2. In that cell they and the perfect crystal were last relaxed with four k-points in place of one, which by itself changed their energies by up to 0.07 eV. The results include those changes, while the structures are the first cell's. Any other charge takes the change of the nearest one that was repeated, or of that one's earlier structure where the larger cell chose another. Counting from the valence-band top, and with the structures that the larger cell chose, the first cell alone gave no level in the gap.", "The defect is neutral at every Fermi level, with no level in the gap. No negative state was found to be stable in the gap (though the crossing (0/−2) lies only 0.10 eV inside the conduction band).", "At a charge of 0, it has 1 O at 1.77 Å, where O had 4 Sn at 2.22 Å and 4 O at 2.68 Å (of which 4 Sn are now 2.48 to 2.75 Å away and 3 O are now 3.02 to 3.21 Å away), and lies 0.8 Å off the site, and 2 Sn atoms have moved 0.6 to 0.7 Å away from the defect's site.", "At a charge of −2 it or the atoms near it can rearrange, but the best such structure that was found misses being stable by 0.21 eV where it comes nearest: it has 4 Sn at 2.56 Å and 3 O at 3.07 to 3.11 Å, where O had 4 Sn at 2.22 Å and 4 O at 2.68 Å (of which 1 O is now 3.18 Å away), and 2 O atoms have moved 0.8 Å off their sites.", "These energies put the crystal 40 meV per atom above its competing phases of other formulas, so it is taken as level with them, which narrows the chemical potentials' range or fixes them.", "No run was made at a positive charge, since the search stops where PBEsol shows no level of the defect's own for more holes, so such a state isn't ruled out.", "O₂ is taken as no richer than at 1000 K and 1 bar, and all else is at 0 K.", "At a charge of −1, where it isn't stable, the last carriers may be the band's own, which only so small a cell holds near the defect.", "The chemical potentials rest on energies at 0 K in r²SCAN+rVV10, by our DFT code, of the elements, the host and any competing phases, each relaxed within its symmetry and searched for lower magnetic states in small cells. Those phases were picked from lists of known and predicted crystals by earlier calculations and learned potentials' estimates, so one may have been missed. Unmeasured cells that seem to be only the host with a little of the guest weren't counted."], "on HSE06": ["Our DFT code then relaxed the perfect cell and three of the defect's structures in HSE06, on the same lattice but without dispersion forces. The perfect cell's atoms moved by up to 0.02 Å, which gained 0.05 eV, and the defect's structures were given the same moves beforehand. The valence-band top and the gap of 0.33 eV are HSE06's by our DFT code for the crystal's own cell, whose atoms were relaxed likewise, but on a k-mesh and with its symmetry kept. That widened the gap by 0.06 eV.", "At each structure's end our DFT code searched for a lower electronic state, with the net spin free. The atoms were held in that search, so it can miss a state that is lower only once they have moved. For the states that count it found none more than 0.03 eV lower.", "With r²SCAN+rVV10, VASP also relaxed the states that are stable or nearly so in a larger supercell, of 100 atoms whose images lie 12.3 Å apart, and corrected them likewise. That changed their energies by −0.04 eV at 0 and +0.07 eV at −2. In that cell they and the perfect crystal were last relaxed with four k-points in place of one, which by itself changed their energies by up to 0.07 eV. HSE06 wasn't run in that cell, and its energies at those charges are given the same changes. Any other charge takes the change of the nearest one that was repeated, or of that one's earlier structure where the larger cell chose another.", "As the Fermi level rises through the gap, the defect's charge goes from 0 to −2. (0/−2) lies 0.32 eV above the valence-band top and 0.01 eV below the conduction-band bottom. It takes more than one electron at once (negative U), and there the charge −1 lies 0.25 eV higher. No positive state was found to be stable in the gap.", "Counting from the valence-band top, the study from r²SCAN+rVV10's energies, in HSE06's gap of 0.27 eV on r²SCAN's structure, has no level in the gap.", "At a charge of −2, it has 4 Sn at 2.55 Å and 2 O at 3.09 Å, where O had 4 Sn at 2.21 Å and 4 O at 2.68 Å (of which 2 O are now 3.11 to 3.21 Å away), and 2 O atoms have moved 0.8 Å off their sites. At a charge of 0, it has 1 O at 1.76 Å, where O had 4 Sn at 2.21 Å and 4 O at 2.68 Å (of which 4 Sn are now 2.49 to 2.76 Å away and 3 O are now 3.00 to 3.21 Å away), and lies 0.8 Å off the site, and 2 Sn atoms have moved 0.7 to 0.8 Å away from the defect's site.", "The defect's own relaxation in HSE06 gained 0.03 eV at 0, 0.04 eV at −1 and 0.02 eV at −2.", "No run was made at a positive charge, since the search stops where PBEsol shows no level of the defect's own for more holes, so such a state isn't ruled out. That near the conduction-band bottom, and at so high a charge, (0/−2) may not lie in the gap at all, given the error of the correction for the cell's size."], "on DD-RSH-CAM": ["Our DFT code then relaxed the perfect cell and three of the defect's structures in DD-RSH-CAM, on the same lattice but without dispersion forces. The perfect cell's atoms moved by up to 0.03 Å, which gained 0.26 eV, and the defect's structures were given the same moves beforehand. The valence-band top and the gap of 0.56 eV are DD-RSH-CAM's by our DFT code for the crystal's own cell, whose atoms were relaxed likewise, but on a k-mesh and with its symmetry kept. That widened the gap by 0.20 eV. DD-RSH-CAM's share of exact exchange falls from 100% at short range to 13% at long range, which is the inverse of the crystal's electronic permittivity, and is half way between at 0.4 Å.", "At each structure's end our DFT code searched for a lower electronic state, with the net spin free. The atoms were held in that search, so it can miss a state that is lower only once they have moved. For the states that count it found none more than 0.03 eV lower.", "With r²SCAN+rVV10, VASP also relaxed the states that are stable or nearly so in a larger supercell, of 100 atoms whose images lie 12.3 Å apart, and corrected them likewise. That changed their energies by −0.04 eV at 0 and +0.07 eV at −2. In that cell they and the perfect crystal were last relaxed with four k-points in place of one, which by itself changed their energies by up to 0.07 eV. DD-RSH-CAM wasn't run in that cell, and its energies at those charges are given the same changes. Any other charge takes the change of the nearest one that was repeated, or of that one's earlier structure where the larger cell chose another.", "As the Fermi level rises through the gap, the defect's charge goes from 0 to −2. (0/−2) lies 0.36 eV above the valence-band top and 0.20 eV below the conduction-band bottom. It takes more than one electron at once (negative U), and there the charge −1 lies 0.24 eV higher. No positive state was found to be stable in the gap.", "Counting from the valence-band top, the study from r²SCAN+rVV10's energies, in HSE06's gap of 0.3 eV, has no level in the gap.", "At a charge of −2, it has 4 Sn at 2.56 Å and 2 O at 3.10 Å, where O had 4 Sn at 2.20 Å and 3 O at 2.68 Å (of which 1 O is now 3.20 Å away), and 2 O atoms have moved 0.8 Å off their sites. At a charge of 0, it has 1 O at 1.74 Å, where O had 4 Sn at 2.20 Å and 2 O at 2.68 Å (of which 4 Sn are now 2.51 to 2.78 Å away and 2 O are now 3.04 to 3.28 Å away), and lies 0.9 Å off the site, and 2 Sn atoms have moved 0.7 to 0.8 Å away from the defect's site.", "The defect's own relaxation in DD-RSH-CAM gained 0.07 eV at 0, 0.07 eV at −1 and 0.06 eV at −2.", "No run was made at a positive charge, since the search stops where PBEsol shows no level of the defect's own for more holes, so such a state isn't ruled out. That near the conduction-band bottom, and at so high a charge, (0/−2) may not lie in the gap at all, given the error of the correction for the cell's size.", "In our tests on oxides of Zn, Cd or main-group metals, DD-RSH-CAM's gap was usually wider than the measured one, in nine of them by 0.7 eV on average. So this gap may be too wide, and levels may lie nearer one edge or both than is given."]}, "run_times": ["HSE06 single point, with a search for lower states, in our DFT code (48 atoms): 163 s on 8 vCPUs (AMD EPYC).", "HSE06 relaxation, with a search for lower states, in our DFT code, 4 runs (48 atoms): 127 to 622 s each on 8 vCPUs (AMD EPYC).", "HSE06 band edges of the host in our DFT code (4 atoms): 5 s on 16 vCPUs (AMD EPYC).", "HSE06 relaxation of the host's own cell in our DFT code (4 atoms): 30 s on 8 vCPUs (Intel Xeon).", "HSE06 band edges of the host in our DFT code (4 atoms): 15 s on 8 vCPUs (AMD EPYC).", "DD-RSH-CAM single point, with a search for lower states, in our DFT code (48 atoms): 249 s on 8 vCPUs (AMD EPYC).", "DD-RSH-CAM relaxation, with a search for lower states, in our DFT code, 4 runs (48 atoms): 233 to 2,617 s each on 8 vCPUs (AMD EPYC, Intel Xeon).", "DD-RSH-CAM band edges of the host in our DFT code (4 atoms): 12 s on 16 vCPUs (AMD EPYC).", "DD-RSH-CAM relaxation of the host's own cell in our DFT code (4 atoms): 20 s on 8 vCPUs (AMD EPYC).", "DD-RSH-CAM band edges of the host in our DFT code (4 atoms): 45 s on 8 vCPUs (Intel Xeon).", "HSE06 single point of a reference in our DFT code, 2 runs (2 atoms): 10 to 11 s each on 8 vCPUs (AMD EPYC).", "r²SCAN+rVV10 single point, with a search for lower states, in our DFT code, 2 runs (48 atoms): 29 to 69 s each on 8 vCPUs (AMD EPYC, Intel Xeon).", "r²SCAN+rVV10 single point of a reference in our DFT code, 2 runs (2 atoms): 4 to 19 s each on 8 vCPUs (AMD EPYC)."]}